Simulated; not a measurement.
{"material": "amorphous SiO₂/largely crystalline HfO₂ with an oxide layer of 75% Al and 25% Te", "family": "dipole layers between amorphous silica and largely crystalline hafnia", "design": {"dopant": "Al", "codopant": "Te", "share": 25}, "added_cations_1e14_per_cm2": {"Al": 5.44, "Te": 1.81}, "method": "Learned potentials made this structure. NEP89 quenched the two films, and PET-MAD relaxed them, and then, with every mass set to 25 u, melted the middle of the stack at 5000 K, held it at 3200 K for 4.5 ps, cooled it to 1400 K in 9 ps and then to 100 K, and relaxed it. r²SCAN at 500 eV (PAW, Γ point, dipole correction) then relaxed it for up to 12 steps, towards 0.12 eV/Å. Atoms tagged 0 stayed where the potentials put them, and those tagged 2 moved as one body. The undoped stacks' and crystalline oxides' values were calculated beforehand in the DFT code, with the same PAW files. A threshold shift is the vacuum step of a blank, which is the same stack with a layer of HfO₂, less this stack's.", "check_against_measurements": "This method missed its check: for six elements, differences between mean shifts were 0.32 V off, where 0.25 was allowed and predicting no change gives 0.44. That supports a large change's direction, and not its size. The other quantities are unchecked. Measured with Al alone, in other stacks: +40 mV for each 10¹⁴/cm² (Suarez-Segovia et al., IEEE Electron Device Letters), and +0.12 V for 0.56 nm of its oxide (Zheng et al., IEEE Transactions on Electron Devices, 2022). No measured shift was compared for Te.", "limits": "There is no silicon channel, gate metal or fixed charge, and the layer was put at the interface by hand. The potentials have no explicit long-range electrostatics. PET-MAD's energies favour large dipoles more than r²SCAN's do, so it probably exaggerates differences between layers. The slab's free faces can set its gap. The melt's height is fixed by an assumed volume for each oxide, which the added thickness mostly repeats.", "note": "This is one small glass. Its step scatters from glass to glass by 0.6 to 1.2 V, depending on the layer, so only the mean of many is a prediction. A state's shares are as the DFT code divides it among the atoms, and another division would give other shares.", "zero_of_the_shifts": "The blank only adds HfO₂ to HfO₂, which should shift nothing, yet its vacuum step lies 0.26 ± 0.05 V from that of the stack with no layer, for an unknown cause. So the zero of these shifts is unsure by about that much, and those from the blank were mostly more negative than the measured ones. This layer's mean shift is negative from the blank and positive from the stack with no layer, so the calculation doesn't show which way it moves a threshold.", "threshold_shift_of_all_cells_V": {"mean": -0.056, "standard_error": 0.079, "cells": 127, "mean_from_the_stack_with_no_layer": 0.21}, "r2SCAN": {"vacuum_step_hafnia_less_silica_eV": -1.336, "slab_gap_eV": 3.62, "highest_filled_state_shares": {"Si": 0.0, "O": 0.96, "Hf": 0.04, "Al": 0.0, "Te": 0.0}, "lowest_empty_state_shares": {"Si": 0.0, "O": 0.44, "Hf": 0.11, "Al": 0.01, "Te": 0.43}, "threshold_shift_V": -0.756, "largest_force_left_eV_per_angstrom": 0.155, "dopants": {"Al": {"effective_coordination_number": 4.1, "oxygen_bond_angstrom": 1.776, "share_of_its_oxygens_on_Si": 0.3, "share_of_its_oxygens_on_Hf": 0.65}, "Te": {"effective_coordination_number": 3.24, "oxygen_bond_angstrom": 1.924, "share_of_its_oxygens_on_Si": 0.0, "share_of_its_oxygens_on_Hf": 0.67}}, "Si_O_Si_bridges": 44, "oxygens_on_one_Si": 8, "O_O_bonds": 0}, "structure_from_the_learned_potentials": {"cell_angstrom": [10.5, 10.5, 29.0], "elements": "Si O Si Si Si O O O O Si O O Si O O O O O Si O O Si O O Si Si O Si O Si O O O O Si O O Si O Si O O O Si Si O Si Si Si O Si O O O Si O O O O O O O O Si O O O O O Si O O O Hf Hf Hf Hf Hf Hf O Hf O Hf O O O O O Hf Hf O O O O Hf O O O Hf O O O O O Hf O O O O Hf Hf Hf Hf O O O O O O O O Hf O Hf O O O Hf O O O O Hf O O O O Hf O Hf O O Hf O O O O Al Al O Te O O O Al Al O Al O O O O Te Al O", "tags": "111101100011101111100011001001100010010001111001001111000110010000110111121221211111212122211222211112121211212212112211112112211122112222221222111111111111111111111", "positions_angstrom": [[9.561, 7.6, 12.104], [8.122, 10.286, 11.907], [7.192, 8.962, 11.946], [2.322, 7.388, 9.579], [8.864, 7.868, 6.444], [10.177, 1.73, 11.661], [1.686, 6.288, 10.634], [5.533, 2.681, 6.781], [7.373, 4.471, 6.141], [2.384, 2.802, 8.997], [2.274, 10.218, 12.548], [9.256, 3.91, 10.398], [5.014, 5.038, 11.86], [10.433, 10.126, 8.672], [4.394, 10.122, 10.73], [8.581, 1.219, 9.788], [9.458, 7.823, 10.461], [3.274, 1.747, 9.808], [8.111, 7.526, 9.563], [9.747, 3.645, 5.492], [7.304, 3.575, 8.585], [9.928, 2.061, 5.872], [5.571, 6.19, 12.829], [0.089, 8.697, 12.74], [4.35, 5.27, 8.901], [6.373, 3.944, 7.292], [2.289, 8.823, 10.3], [0.784, 9.171, 7.66], [3.167, 4.187, 8.782], [1.962, 5.436, 11.981], [0.894, 4.108, 12.02], [6.188, 0.344, 5.762], [8.029, 0.079, 7.608], [1.421, 7.861, 8.345], [0.057, 3.156, 10.975], [2.064, 2.247, 7.533], [4.922, 0.519, 8.115], [6.053, 2.175, 12.035], [10.311, 8.581, 6.523], [8.949, 4.845, 6.274], [3.718, 6.763, 8.98], [9.716, 6.066, 12.46], [8.088, 7.899, 12.738], [8.489, 4.556, 9.138], [4.622, 0.86, 9.712], [1.906, 10.106, 6.976], [2.13, 1.106, 6.4], [8.665, 1.196, 11.386], [5.07, 1.144, 6.615], [5.334, 5.141, 7.632], [3.193, 9.341, 11.511], [3.656, 7.991, 12.234], [5.765, 1.723, 10.491], [7.828, 5.935, 9.658], [7.746, 10.481, 6.002], [3.649, 1.097, 5.816], [9.071, 6.394, 5.769], [5.235, 5.122, 10.256], [5.676, 3.685, 12.38], [9.815, 1.931, 7.501], [0.899, 1.515, 5.401], [5.468, 1.276, 13.2], [9.45, 4.824, 7.831], [9.256, 0.728, 8.44], [8.181, 7.773, 7.929], [7.981, 8.925, 5.562], [3.416, 4.817, 12.011], [7.689, 2.242, 12.14], [8.751, 1.072, 5.285], [1.255, 9.476, 13.605], [6.965, 8.404, 10.399], [1.0, 2.963, 9.726], [5.173, 9.887, 17.846], [7.106, 9.094, 23.286], [3.976, 8.607, 16.773], [8.856, 6.51, 22.187], [5.354, 1.258, 22.185], [3.626, 6.442, 19.378], [5.354, 6.508, 22.188], [5.259, 4.289, 18.746], [7.004, 5.295, 19.481], [10.412, 0.657, 17.838], [0.442, 5.206, 19.575], [1.737, 6.587, 20.146], [1.853, 10.389, 23.656], [4.284, 6.562, 17.492], [0.109, 5.101, 21.708], [4.817, 7.819, 15.123], [0.106, 9.097, 23.287], [1.854, 6.508, 22.192], [0.102, 10.351, 21.703], [5.059, 1.2, 19.99], [4.561, 2.305, 17.181], [3.603, 10.346, 21.701], [0.105, 3.845, 23.289], [7.106, 2.371, 21.897], [1.853, 2.695, 23.712], [7.471, 5.929, 17.532], [0.771, 9.738, 16.751], [2.261, 2.749, 16.35], [8.943, 6.196, 19.823], [8.856, 7.946, 23.714], [3.48, 8.441, 19.177], [5.354, 10.387, 23.657], [9.256, 7.592, 18.037], [0.106, 7.627, 21.897], [9.704, 3.284, 13.705], [0.094, 3.44, 18.653], [8.853, 10.387, 23.661], [3.798, 4.347, 17.107], [8.856, 1.259, 22.186], [3.605, 9.094, 23.285], [0.727, 4.075, 16.721], [1.855, 7.948, 23.715], [7.321, 1.221, 17.75], [9.383, 2.954, 16.395], [7.107, 10.344, 21.701], [3.604, 7.621, 21.899], [2.643, 0.032, 17.479], [10.472, 8.889, 18.909], [0.12, 5.906, 17.73], [9.1, 2.064, 18.39], [0.104, 2.379, 21.894], [5.898, 2.339, 18.659], [2.465, 4.714, 18.637], [7.106, 7.621, 21.898], [8.852, 5.137, 23.658], [3.561, 10.347, 19.469], [9.184, 1.031, 20.064], [2.051, 8.086, 16.914], [5.355, 2.695, 23.711], [3.601, 5.094, 21.705], [1.233, 6.856, 15.452], [5.51, 6.504, 20.098], [7.102, 5.095, 21.703], [3.604, 2.372, 21.898], [5.353, 5.136, 23.661], [3.604, 3.843, 23.288], [8.856, 2.696, 23.714], [1.852, 1.26, 22.183], [2.337, 5.296, 16.066], [5.355, 7.946, 23.712], [7.105, 3.843, 23.286], [1.855, 5.138, 23.668], [5.402, 4.667, 15.863], [0.746, 10.431, 14.851], [1.541, 5.912, 13.462], [3.335, 1.275, 16.375], [4.888, 7.681, 13.376], [10.412, 5.242, 15.254], [8.283, 2.926, 14.807], [7.774, 8.772, 17.756], [10.123, 8.078, 16.231], [2.038, 8.307, 14.385], [10.432, 4.919, 13.508], [5.54, 10.466, 14.321], [7.817, 4.793, 14.824], [6.819, 10.09, 17.152], [4.039, 0.028, 15.315], [1.783, 0.638, 20.016], [5.906, 9.146, 12.969], [6.813, 10.305, 15.448], [6.644, 6.037, 15.758], [0.117, 10.448, 19.8], [7.644, 3.391, 19.186]]}, "structure_after_r2SCAN": {"cell_angstrom": [10.5, 10.5, 29.0], "elements": "Si O Si Si Si O O O O Si O O Si O O O O O Si O O Si O O Si Si O Si O Si O O O O Si O O Si O Si O O O Si Si O Si Si Si O Si O O O Si O O O O O O O O Si O O O O O Si O O O Hf Hf Hf Hf Hf Hf O Hf O Hf O O O O O Hf Hf O O O O Hf O O O Hf O O O O O Hf O O O O Hf Hf Hf Hf O O O O O O O O Hf O Hf O O O Hf O O O O Hf O O O O Hf O Hf O O Hf O O O O Al Al O Te O O O Al Al O Al O O O O Te Al O", "tags": "111101100011101111100011001001100010010001111001001111000110010000110111121221211111212122211222211112121211212212112211112112211122112222221222111111111111111111111", "positions_angstrom": [[9.683, 7.58, 12.072], [8.251, 10.301, 11.91], [7.34, 8.968, 11.901], [2.332, 7.399, 9.564], [8.864, 7.868, 6.444], [10.246, 1.755, 11.641], [1.696, 6.28, 10.583], [5.533, 2.681, 6.781], [7.373, 4.471, 6.141], [2.384, 2.802, 8.997], [2.368, 10.194, 12.582], [9.28, 3.942, 10.409], [5.1, 4.993, 11.79], [10.433, 10.126, 8.672], [4.42, 10.103, 10.707], [8.607, 1.244, 9.782], [9.546, 7.786, 10.427], [3.265, 1.738, 9.813], [8.177, 7.512, 9.548], [9.747, 3.645, 5.492], [7.304, 3.575, 8.585], [9.928, 2.061, 5.872], [5.748, 6.183, 12.617], [0.269, 8.622, 12.697], [4.35, 5.27, 8.901], [6.373, 3.944, 7.292], [2.31, 8.816, 10.315], [0.784, 9.171, 7.66], [3.167, 4.187, 8.782], [2.047, 5.464, 11.924], [0.984, 4.13, 12.012], [6.188, 0.344, 5.762], [8.029, 0.079, 7.608], [1.421, 7.861, 8.345], [0.089, 3.198, 10.975], [2.064, 2.247, 7.533], [4.922, 0.519, 8.115], [6.113, 2.151, 12.023], [10.311, 8.581, 6.523], [8.949, 4.845, 6.274], [3.718, 6.763, 8.98], [9.806, 6.056, 12.456], [8.233, 7.926, 12.714], [8.493, 4.554, 9.137], [4.623, 0.861, 9.708], [1.906, 10.106, 6.976], [2.13, 1.106, 6.4], [8.731, 1.229, 11.376], [5.07, 1.144, 6.615], [5.334, 5.141, 7.632], [3.244, 9.321, 11.511], [3.705, 7.971, 12.234], [5.769, 1.713, 10.486], [7.848, 5.936, 9.667], [7.746, 10.481, 6.002], [3.649, 1.097, 5.816], [9.071, 6.394, 5.769], [5.287, 5.04, 10.192], [5.665, 3.633, 12.39], [9.815, 1.931, 7.501], [0.899, 1.515, 5.401], [5.618, 1.224, 13.209], [9.45, 4.824, 7.831], [9.256, 0.728, 8.44], [8.181, 7.773, 7.929], [7.981, 8.925, 5.562], [3.494, 4.849, 11.965], [7.735, 2.268, 12.08], [8.751, 1.072, 5.285], [1.328, 9.461, 13.617], [7.071, 8.434, 10.37], [1.0, 3.019, 9.703], [5.638, 9.684, 17.719], [7.674, 8.742, 23.175], [4.346, 8.475, 16.64], [9.424, 6.158, 22.076], [5.922, 0.906, 22.073], [4.191, 6.154, 19.226], [5.922, 6.156, 22.077], [5.777, 3.957, 18.598], [7.531, 4.909, 19.435], [10.927, 0.358, 17.712], [0.971, 4.92, 19.464], [2.317, 6.255, 20.032], [2.421, 10.037, 23.544], [5.006, 6.345, 17.316], [0.677, 4.75, 21.597], [4.938, 7.596, 14.963], [0.673, 8.745, 23.176], [2.422, 6.156, 22.08], [0.67, 9.999, 21.592], [5.612, 0.898, 19.889], [5.011, 1.965, 17.06], [4.171, 9.994, 21.589], [0.673, 3.493, 23.178], [7.674, 2.019, 21.786], [2.42, 2.343, 23.601], [7.898, 5.746, 17.604], [1.186, 9.409, 16.558], [2.704, 2.469, 16.279], [9.49, 5.85, 19.747], [9.424, 7.594, 23.603], [4.045, 8.141, 19.056], [5.922, 10.035, 23.546], [9.665, 7.296, 17.959], [0.674, 7.275, 21.785], [9.667, 3.351, 13.596], [0.607, 3.154, 18.535], [9.421, 10.036, 23.55], [4.231, 3.951, 16.949], [9.424, 0.907, 22.075], [4.173, 8.742, 23.174], [1.146, 3.808, 16.603], [2.423, 7.596, 23.604], [7.84, 0.934, 17.576], [9.749, 2.804, 16.303], [7.675, 9.992, 21.59], [4.172, 7.269, 21.788], [3.074, -0.3, 17.375], [10.889, 8.586, 18.819], [0.631, 5.624, 17.621], [9.619, 1.742, 18.261], [0.672, 2.027, 21.783], [6.399, 2.008, 18.512], [3.031, 4.46, 18.489], [7.674, 7.269, 21.786], [9.42, 4.785, 23.547], [4.11, 10.044, 19.39], [9.735, 0.734, 19.951], [2.519, 7.721, 16.92], [5.923, 2.343, 23.6], [4.169, 4.742, 21.594], [1.665, 6.596, 15.42], [6.035, 6.148, 19.997], [7.67, 4.743, 21.592], [4.172, 2.02, 21.786], [5.921, 4.784, 23.55], [4.171, 3.491, 23.177], [9.424, 2.344, 23.603], [2.42, 0.908, 22.072], [2.811, 4.994, 15.923], [5.923, 7.594, 23.6], [7.673, 3.491, 23.175], [2.423, 4.786, 23.556], [5.867, 4.38, 15.802], [0.747, 10.412, 14.816], [1.676, 6.029, 13.379], [3.716, 0.996, 16.317], [5.043, 7.613, 13.237], [10.854, 4.99, 15.188], [8.429, 3.094, 14.909], [8.218, 8.503, 17.563], [10.526, 7.747, 16.17], [2.113, 8.422, 14.608], [10.538, 4.906, 13.472], [5.819, 10.352, 14.22], [8.225, 4.962, 15.066], [7.273, 9.833, 16.976], [4.348, -0.223, 15.219], [2.325, 0.318, 19.901], [6.018, 9.102, 12.863], [7.113, 10.074, 15.288], [6.767, 6.004, 16.019], [0.649, 10.14, 19.674], [8.14, 3.028, 19.074]]}, "run_times": ["melt and quench of 2 cells with the learned potential PET-MAD, 64 runs (165 atoms): 1,908 to 4,987 s each on 4 vCPUs (AMD EPYC, Intel Xeon).", "r²SCAN relaxation, 128 runs (165 atoms): 108 to 736 s each on 16 vCPUs (AMD EPYC, Intel Xeon).", "HSE06 single point, 4 runs (165 atoms): 373 to 729 s each on 16 vCPUs (AMD EPYC, Intel Xeon)."]}